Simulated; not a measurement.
{"layers_of": "I", "formula": "I", "series": "Only the coverage changes.", "face": "ScSi(010)", "about": "Part of a network of reactions for the thermal atomic layer deposition of ScSi on itself. The slab was cut from the crystal at rev-vdW-DF2's lattice (a = 3.975, b = 9.870, c = 3.658 Å), and is 7.6 Å thick, with its lowest 50% of atoms held and Sc and Si outermost. In rev-vdW-DF2 it had the lowest surface energy of 26 endings of 9 low-index faces that aren't polar, each in its smallest cell, at chemical potentials midway between those of the film's equilibria with its two neighbouring solids. In rev-vdW-DF2's tests of this slab with Cl, CO and an adatom, a finer k-mesh than the energies' moved an energy of adsorption by up to 0.01 eV (0.6%), a wider cell (where the site was the same) by 0.007 eV (0.3%), and more held layers by 0.02 eV (1.1%), where the percentages are of those energies' mean size. Its low work function can bring the program's warning of density in the vacuum, but 7.5 Å more vacuum moved the energies of HN(CH₃)₂, CH₃ and Br by at most 0.001 eV (0.1% of their binding).", "method": "Plane-wave PAW DFT in our DFT code. rev-vdW-DF2 made the structures and vibrations, from starts that learned potentials proposed, and r²SCAN+rVV10, optB88-vdW and RPBE are single points on those structures. optB88-vdW is close kin to rev-vdW-DF2, so their agreement shows little. RPBE has no dispersion, so it binds large fragments too weakly, to the slab and to each other. A star marks what is adsorbed. Energies are electronic, with no zero-point energy unless they say so. PET-MAD ran with D3 dispersion. The slab is Sc32Si32, with its lowest 32 atoms held, in a cell of 1.16 nm² by 22.5 Å, with a dipole correction. Its k-mesh is 2×2 shifted for structures and 3×3 for energies, which are extrapolated from a Gaussian smearing of 0.2 eV. Each energy had a search for lower electronic states. rev-vdW-DF2's also tested for a magnet, and the other methods have spin only where it found one. Each layer is the lowest that was found with every copy whole and touching the slab, and with no atom of the slab over about 1.8 Å from its site. It has to repeat with the cell, so an order that doesn't fit is missed. Copies may not come within bonding distance, of about 1.25 single bonds, except by metal, Si or B atoms, or as bare P. Nothing here tests a layer against breaking up, or against a compound of the film.", "known_errors": ["Against 9 binding energies of H, O and small molecules on Ru, Rh and Ir, derived from measurements, the mean absolute error was 0.33 eV (29% of the mean size) in rev-vdW-DF2, 0.49 (43%) in r²SCAN+rVV10, 0.33 (29%) in optB88-vdW and 0.29 (25%) in RPBE. In rev-vdW-DF2, all of them were too strong. RPBE's error is mostly that of NH₃ and two alkanes, which it binds too weakly or not at all. In rev-vdW-DF2, 7 differences between them of over 0.2 eV (0.61 on average) were 25% off, and 100% had the right sign. So rev-vdW-DF2 missed our pass mark (0.2 eV and 25%, with differences under 50% off and 85% right in sign). Trends between faces are barely tested. No measured case had a halogen, a precursor or a large ligand, or was on Mo or a compound.", "Against the 7 densest layers seen in vacuum on Ru and Rh, the mean absolute error was 0.10 of a layer (17% of the mean size) in rev-vdW-DF2, 0.14 (23%) in r²SCAN+rVV10, 0.10 (17%) in optB88-vdW and 0.08 (14%) in RPBE. Ours end where one more molecule binds by under 30 kT, partly at assumed temperatures, and Cl's and Br's were 56% and 31% too dense in rev-vdW-DF2, though slow sticking may limit the measured ones. Against 2 measured falls of binding with coverage on Ru, the mean absolute error was 0.18 eV (41% of the mean size) in rev-vdW-DF2, 0.15 (34%) in r²SCAN+rVV10, 0.18 (40%) in optB88-vdW and 0.07 (16%) in RPBE. So rev-vdW-DF2 met our pass mark (20% in the layers, and 0.2 eV and 50% in the falls). No measured case was of a large ligand, or on Mo or a compound.", "For 42 random fragments and faces, a search twice as long from another seed differed by 0.010 eV a copy on average over 216 counts (4% of their mean change with coverage), and 0.24 at worst, where no atom of the slab had moved by over 0.8 Å. Where one had, it was 0.037 eV a copy on average over 69 counts (11% of their mean change with coverage), and 0.23 at worst.", "In 54 random cases with no spin in the narrower cells, VASP's r²SCAN+rVV10 gave the changes in a copy's mean energy with coverage within 0.011 eV of this program's on average (2.4% of their mean size), and 0.05 eV at worst."], "search": "At each count the learned potential PET-MAD began 64 to 80 relaxations, of ordered and random arrangements and of changes to the lowest. Another learned potential also ranked the lowest, with short anneals. DFT relaxed up to 4 of each count, and a lower one may exist.", "reaction": "½ I2(g) → I*", "how_to_read": "A further copy's energy is the mean for those added since the row before. Structures have z from the clean slab's highest atom. Only the last listed copy vibrates, with everything else still, and it needn't be a typical one.", "clean_face_in_rev-vdW-DF2": {"sides_Å": [[10.8, 0.0], [-0.9, 10.77]], "repeats_of_its_smallest_cell": 8, "work_function_eV": 2.93, "highest_atoms_Å": "Si 6.81 7.40 -2.08; Si 1.41 7.40 -2.08; Si 4.34 4.71 -2.08; Si 7.26 2.02 -2.08; Si 9.74 4.71 -2.08; Si 1.86 2.02 -2.08; Si 3.89 10.10 -2.08; Si 9.29 10.10 -2.08; Si 5.58 6.06 -0.42; Si 0.17 6.06 -0.42; Si 3.10 3.37 -0.42; Si 6.02 0.67 -0.42; Si 8.50 3.37 -0.42; Si 0.62 0.67 -0.42; Si 2.65 8.75 -0.42; Si 8.05 8.75 -0.42; Sc 8.28 6.06 0.00; Sc 2.87 6.06 0.00; Sc 5.80 3.37 0.00; Sc 8.72 0.67 0.00; Sc 0.40 3.37 0.00; Sc 3.32 0.67 0.00; Sc 5.35 8.75 0.00; Sc -0.05 8.75 0.00"}, "layers": [{"copies": 1, "per_nm²": 0.9, "each_further_copy_eV": {"rev-vdW-DF2": -2.73, "r²SCAN+rVV10": -2.95, "optB88-vdW": -2.8, "RPBE": -2.44, "range": "0.51 eV, 19% of their mean size (0.22 eV without RPBE)", "signs": "agree"}, "in_rev-vdW-DF2": {"copies_by_their_bonds": {"I to 2 Sc": 1}, "bonds_to_the_slab_Å": {"I–Sc": "3.01"}, "mean_bader_charge_e": -0.71, "work_function_eV": 3.56, "largest_move_of_a_slab_atom_Å": 0.17, "the_last_copy's_wavenumbers_cm-1": "39 43 96", "structure_Å": "I 7.49 -0.67 2.60"}}, {"copies": 2, "per_nm²": 1.7, "each_further_copy_eV": {"rev-vdW-DF2": -2.65, "r²SCAN+rVV10": -2.85, "optB88-vdW": -2.73, "RPBE": -2.34, "range": "0.51 eV, 19% of their mean size (0.20 eV without RPBE)", "signs": "agree"}, "mean_of_all_copies_eV": {"rev-vdW-DF2": -2.69, "r²SCAN+rVV10": -2.9, "optB88-vdW": -2.76, "RPBE": -2.39}, "in_rev-vdW-DF2": {"copies_by_their_bonds": {"I to 2 Sc": 2}, "bonds_to_the_slab_Å": {"I–Sc": "3.00"}, "to_the_nearest_other_copy_Å": "7.32", "mean_bader_charge_e": -0.69, "work_function_eV": 4.1, "largest_move_of_a_slab_atom_Å": 0.18, "the_last_copy's_wavenumbers_cm-1": "39 44 99", "structure_Å": "I 7.04 4.71 2.60; I 1.19 10.09 2.60"}}, {"copies": 3, "per_nm²": 2.6, "each_further_copy_eV": {"rev-vdW-DF2": -2.55, "r²SCAN+rVV10": -2.73, "optB88-vdW": -2.62, "RPBE": -2.06, "range": "0.67 eV, 27% of their mean size (0.18 eV without RPBE)", "signs": "agree"}, "mean_of_all_copies_eV": {"rev-vdW-DF2": -2.64, "r²SCAN+rVV10": -2.84, "optB88-vdW": -2.72, "RPBE": -2.28}, "in_rev-vdW-DF2": {"copies_by_their_bonds": {"I to 2 Sc": 3}, "bonds_to_the_slab_Å": {"I–Sc": "2.95 to 2.97"}, "to_the_nearest_other_copy_Å": "4.14", "mean_bader_charge_e": -0.65, "work_function_eV": 4.42, "largest_move_of_a_slab_atom_Å": 0.19, "the_last_copy's_wavenumbers_cm-1": "48 56 105", "structure_Å": "I 7.60 -0.78 2.57; I 1.51 4.82 2.57; I 4.56 2.02 2.55"}}, {"copies": 4, "per_nm²": 3.4, "each_further_copy_eV": {"rev-vdW-DF2": -2.52, "r²SCAN+rVV10": -2.69, "optB88-vdW": -2.61, "RPBE": -2.23, "range": "0.46 eV, 18% of their mean size (0.17 eV without RPBE)", "signs": "agree"}, "mean_of_all_copies_eV": {"rev-vdW-DF2": -2.61, "r²SCAN+rVV10": -2.81, "optB88-vdW": -2.69, "RPBE": -2.27}, "in_rev-vdW-DF2": {"copies_by_their_bonds": {"I to 2 Sc": 4}, "bonds_to_the_slab_Å": {"I–Sc": "2.97"}, "to_the_nearest_other_copy_Å": "5.40", "mean_bader_charge_e": -0.64, "work_function_eV": 4.75, "largest_move_of_a_slab_atom_Å": 0.2, "the_last_copy's_wavenumbers_cm-1": "39 47 104", "structure_Å": "I 9.51 7.40 2.58; I 4.11 7.40 2.58; I 9.96 2.02 2.58; I 4.56 2.02 2.58"}}, {"copies": 5, "per_nm²": 4.3, "each_further_copy_eV": {"rev-vdW-DF2": -2.14, "r²SCAN+rVV10": -2.28, "optB88-vdW": -2.22, "RPBE": -1.52, "range": "0.76 eV, 37% of their mean size (0.14 eV without RPBE)", "signs": "agree"}, "mean_of_all_copies_eV": {"rev-vdW-DF2": -2.52, "r²SCAN+rVV10": -2.7, "optB88-vdW": -2.6, "RPBE": -2.12}, "in_rev-vdW-DF2": {"copies_by_their_bonds": {"I to 2 Sc": 5}, "bonds_to_the_slab_Å": {"I–Sc": "2.81 to 3.21"}, "to_the_nearest_other_copy_Å": "4.06 to 4.11", "mean_bader_charge_e": -0.61, "work_function_eV": 5.0, "largest_move_of_a_slab_atom_Å": 0.33, "the_last_copy's_wavenumbers_cm-1": "34 45 113", "structure_Å": "I 6.49 10.18 2.56; I 1.73 4.62 2.56; I 6.76 4.42 2.64; I 9.51 7.40 2.59; I 1.46 10.39 2.64"}}, {"copies": 6, "per_nm²": 5.2, "each_further_copy_eV": {"rev-vdW-DF2": -2.07, "r²SCAN+rVV10": -2.18, "optB88-vdW": -2.16, "RPBE": -1.41, "range": "0.77 eV, 39% of their mean size (0.11 eV without RPBE)", "signs": "agree"}, "mean_of_all_copies_eV": {"rev-vdW-DF2": -2.44, "r²SCAN+rVV10": -2.61, "optB88-vdW": -2.52, "RPBE": -2.0}, "in_rev-vdW-DF2": {"copies_by_their_bonds": {"I to 2 Sc": 6}, "bonds_to_the_slab_Å": {"I–Sc": "2.80 to 3.15"}, "to_the_nearest_other_copy_Å": "4.03 to 4.04", "mean_bader_charge_e": -0.59, "work_function_eV": 5.2, "largest_move_of_a_slab_atom_Å": 0.35, "the_last_copy's_wavenumbers_cm-1": "44 50 115", "structure_Å": "I 9.67 7.76 2.61; I 9.80 1.65 2.61; I 4.40 1.65 2.61; I 7.03 4.71 2.61; I 1.63 4.71 2.61; I 4.27 7.76 2.61"}}, {"copies": 7, "per_nm²": 6.0, "each_further_copy_eV": {"rev-vdW-DF2": -1.5, "r²SCAN+rVV10": -1.58, "optB88-vdW": -1.55, "RPBE": -0.74, "range": "0.84 eV, 63% of their mean size (0.08 eV without RPBE)", "signs": "agree"}, "mean_of_all_copies_eV": {"rev-vdW-DF2": -2.31, "r²SCAN+rVV10": -2.47, "optB88-vdW": -2.38, "RPBE": -1.82}, "in_rev-vdW-DF2": {"copies_by_their_bonds": {"I to 2 Sc": 7}, "bonds_to_the_slab_Å": {"I–Sc": "2.77 to 3.15"}, "to_the_nearest_other_copy_Å": "3.67 to 4.06", "mean_bader_charge_e": -0.56, "work_function_eV": 5.29, "largest_move_of_a_slab_atom_Å": 0.36, "the_last_copy's_wavenumbers_cm-1": "47 72 108", "structure_Å": "I 7.31 5.01 2.59; I 0.91 9.79 2.60; I 1.43 4.89 2.60; I 6.79 9.91 2.59; I 9.96 2.02 2.57; I 4.11 7.40 2.57; I 4.56 2.02 2.62"}}, {"copies": 8, "per_nm²": 6.9, "each_further_copy_eV": {"rev-vdW-DF2": -1.47, "r²SCAN+rVV10": -1.53, "optB88-vdW": -1.51, "RPBE": -0.65, "range": "0.88 eV, 68% of their mean size (0.06 eV without RPBE)", "signs": "agree"}, "mean_of_all_copies_eV": {"rev-vdW-DF2": -2.2, "r²SCAN+rVV10": -2.35, "optB88-vdW": -2.27, "RPBE": -1.67}, "in_rev-vdW-DF2": {"copies_by_their_bonds": {"I to 2 Sc": 8}, "bonds_to_the_slab_Å": {"I–Sc": "2.89 to 2.90"}, "to_the_nearest_other_copy_Å": "3.71", "mean_bader_charge_e": -0.54, "work_function_eV": 5.34, "largest_move_of_a_slab_atom_Å": 0.35, "the_last_copy's_wavenumbers_cm-1": "57 91 108", "structure_Å": "I 9.73 2.23 2.57; I 6.82 9.88 2.57; I 1.86 4.50 2.57; I 6.81 4.92 2.57; I 9.74 7.19 2.57; I 0.96 10.31 2.57; I 3.88 7.61 2.57; I 4.79 1.81 2.57"}}, {"copies": 9, "per_nm²": 7.7, "each_further_copy_eV": {"rev-vdW-DF2": 1.06, "r²SCAN+rVV10": 1.13, "optB88-vdW": 1.0, "RPBE": 1.88, "range": "0.88 eV, 69% of their mean size (0.13 eV without RPBE)", "signs": "agree"}, "mean_of_all_copies_eV": {"rev-vdW-DF2": -1.84, "r²SCAN+rVV10": -1.96, "optB88-vdW": -1.91, "RPBE": -1.28}, "in_rev-vdW-DF2": {"copies_by_their_bonds": {"I to 2 Sc": 6, "I to 1 Sc": 3}, "bonds_to_the_slab_Å": {"I–Sc": "2.65 to 2.97"}, "to_the_nearest_other_copy_Å": "3.47 to 3.89", "mean_bader_charge_e": -0.49, "work_function_eV": 5.51, "largest_move_of_a_slab_atom_Å": 0.55, "the_last_copy_is_bonded": "I to 2 Sc", "the_last_copy's_wavenumbers_cm-1": "79 93 128", "structure_Å": "I 4.92 1.48 2.60; I 7.60 4.39 2.60; I 8.72 0.67 2.80; I 1.58 7.24 2.53; I 5.14 8.53 2.88; I 8.95 7.72 2.60; I 0.60 3.59 2.88; I 0.83 10.63 2.60; I 4.16 4.87 2.53"}}], "denser_layers": "The search stopped once further copies bound over 3.5 eV more weakly than a lone one on PET-MAD. Beyond 8 in the cell further copies bind over 3.5 eV more weakly than a lone one in rev-vdW-DF2, so those rows are forced packings. A real layer may saturate well before that.", "lower_structures": ["In rev-vdW-DF2, with 9 in the cell, a start in which two copies came within bonding distance ended 0.11 eV a cell lower, so that layer is at best metastable."], "whether_the_methods_agree_on_further_copies": {"margin_eV": 0.05, "on_each_member's_sign": {"agree": 9, "disagree": 0}, "on_each_pair's_order": {"agree": 34, "disagree": 0, "too_close_to_tell": 2}}, "run_times": ["a search for a fragment's layers with the learned potential PET-MAD (73 atoms): 836 s on 16 vCPUs (AMD EPYC).", "anneals by molecular dynamics, and relaxations with a learned potential, and not DFT, 9 runs (65 to 73 atoms): 35 to 129 s each on one shared H100.", "relaxations with a learned potential, and not DFT, 9 runs (65 to 73 atoms): 1 to 2 s each on one shared H100.", "rev-vdW-DF2 relaxation of a slab in our DFT code, 31 runs (64 to 73 atoms): 45 to 366 s each on 16 vCPUs (AMD EPYC, Intel Xeon).", "rev-vdW-DF2 single point on a slab in our DFT code, with a search for lower electronic states, 11 runs (64 to 73 atoms): 38 to 801 s each on 16 vCPUs (AMD EPYC, Intel Xeon).", "r²SCAN+rVV10 single point on a slab in our DFT code, with a search for lower electronic states, 10 runs (64 to 73 atoms): 98 to 292 s each on 16 vCPUs (AMD EPYC, Intel Xeon).", "optB88-vdW single point on a slab in our DFT code, with a search for lower electronic states, 10 runs (64 to 73 atoms): 23 to 116 s each on 16 vCPUs (AMD EPYC, Intel Xeon).", "RPBE single point on a slab in our DFT code, with a search for lower electronic states, 10 runs (64 to 73 atoms): 17 to 73 s each on 16 vCPUs (AMD EPYC, Intel Xeon).", "rev-vdW-DF2 force constants of an adsorbate by finite differences in our DFT code, 9 runs (65 to 73 atoms): 75 to 320 s each on 16 vCPUs (AMD EPYC, Intel Xeon)."]}